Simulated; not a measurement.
{"material": "amorphous AlPrO₃ on GaN", "family": "amorphous insulators on GaN and silicon carbide", "design": {"channel": "GaN", "host": "Al", "guest": "Pr", "share": 0.5, "nitrogen": 0}, "what": "one periodic stack of amorphous AlPrO₃ and GaN(0001), with two interfaces", "formula": "Al22Ga120Pr22H18N120O75", "method": "Quenched from the melt with the learned potential PET-MAD, and partly relaxed in r²SCAN (our DFT code) with the channel's inner planes held. The barriers use this stack's line-up, HSE06 edges for the channel, and dielectric-dependent PBE0 edges for the vibrating glass. The channel is two mirrored halves, whose backs are capped with hydrogen and face each other across a gap.", "check_against_measurements": {"summary": "Barriers for holes were compared with 18 photoemission values from three groups, mostly of simple oxides on GaN. A change of insulator within one group's values was 0.63 eV off, against 1.03 eV for predicting no change, but among the metal oxides alone it was hardly better than predicting no change. Barriers for electrons failed the same check (1.6 eV off, no better than no change), and oxynitrides, the interface's own dipole and the other properties are unchecked.", "properties": {"barrier for holes": {"bar": "missed, with an error in a change of 0.63 eV, where 0.5 was allowed and predicting no change gives 1.03", "least_change_taken_as_resolved": "0.65 eV"}}, "failed": {"barrier for electrons": "an error in a change of 1.63 eV, against a bar of 0.50 and 1.60 for predicting no change"}}, "known_limit": "Against 12 measured cases on GaN and SiC, ten of this method's conduction edges were within about 0.8 eV, as often high as low. MgO's was about 3 eV too low, and that of an oxide of Al and Ti 1.5 eV too high. So a change in the barrier for electrons between insulators was no better than predicting none. Where our DFT code holds a lanthanide's 4f shell in the core, it uses pslibrary's PAW files with an added f projector. That projector was set by agreement with VASP, so a repeat in VASP isn't wholly independent.", "caveats": ["The learned potential treated Pr as La. DFT has Pr with its 4f shell in the core, so the edges leave out any 4f levels.", "By our own rule, a cell is partly crystallised if its cations' strongest Bragg peak is over half a perfect crystal's. Glassy ones have 0.15 to 0.4 of it, and some lie between.", "The hybrid's gaps of these glasses can miss those of real films by about 2 eV either way. Silica's is 9.9 eV against a measured 8.9 (Afanas'ev and Stesmans, 2000), and MgO's barriers on GaN are 2.3 eV for holes and 0.1 for electrons, against a measured 1.2 and 2.8 (Supardan and colleagues, 2019)."], "against_photoemission": "This very pair wasn't compared. In the check's Al₂O₃ on GaN, the insulator's conduction edge over the channel's valence edge is 0.13 eV above the median of 3 series of measurements (whose values span 0.8 eV), and the barrier for holes is within 0.1 eV of the median of 2 series of measurements (whose values span 0.8 eV). In the check's Al₀.₆₄Ti₀.₃₆O₁.₆₈ on GaN, the insulator's conduction edge over the channel's valence edge is 1.55 eV above one group's measured value, and the barrier for holes is 0.66 eV above one group's measured value. This design may miss by another amount.", "quench_ps": 13.8, "partly_crystallised": false, "strongest_bragg_peak_of_the_cations": 0.196, "barriers_ev": {"electrons": 2.265, "holes": 0.553}, "r2scan_gap_at_one_k_point_ev": 1.609, "largest_force_left_ev_angstrom": 0.672, "structure_from_learned_potential": {"lattice_angstrom": [[9.567, 5.524, 0.0], [-9.567, 5.524, 0.0], [0.0, 0.0, 47.001]], "sites_fractional": [["Ga", 0.0021, 0.5003, 0.5981], ["Ga", 0.1657, 0.8328, 0.5944], ["Ga", 0.9985, 0.9985, 0.595], ["Ga", 0.1669, 0.33, 0.5995], ["Ga", 0.3338, 0.6662, 0.5979], ["Ga", 0.3297, 0.1638, 0.5941], ["Ga", 0.5012, 0.4993, 0.5973], ["Ga", 0.6664, 0.8319, 0.5946], ["Ga", 0.5017, 0.9912, 0.5961], ["Ga", 0.6566, 0.3231, 0.5965], ["Ga", 0.8313, 0.6642, 0.5962], ["Ga", 0.8339, 0.1649, 0.5977], ["N", 0.1646, 0.6646, 0.5828], ["N", 0.3348, 0.9968, 0.5826], ["N", 0.1639, 0.1652, 0.5826], ["N", 0.3319, 0.4967, 0.585], ["N", 0.4985, 0.8275, 0.5821], ["N", 0.4978, 0.3328, 0.5825], ["N", 0.6667, 0.6634, 0.5825], ["N", 0.8334, 0.9999, 0.5826], ["N", 0.6676, 0.163, 0.5832], ["N", 0.8294, 0.4941, 0.5855], ["N", 0.997, 0.8309, 0.5826], ["N", 0.0019, 0.334, 0.5848], ["Ga", 0.1665, 0.6658, 0.5416], ["Ga", 0.334, 0.9995, 0.5412], ["Ga", 0.1662, 0.1673, 0.5413], ["Ga", 0.3328, 0.4993, 0.5426], ["Ga", 0.4992, 0.8323, 0.5411], ["Ga", 0.5003, 0.3341, 0.5412], ["Ga", 0.6664, 0.6659, 0.5413], ["Ga", 0.8333, 0.0005, 0.5413], ["Ga", 0.6672, 0.1661, 0.5417], ["Ga", 0.8332, 0.499, 0.5423], ["Ga", 0.9994, 0.8331, 0.541], ["Ga", 0.0007, 0.3335, 0.5426], ["N", 0.0, 0.5, 0.5281], ["N", 0.1667, 0.8333, 0.5281], ["N", 0.0, 0.0, 0.5281], ["N", 0.1667, 0.3333, 0.5281], ["N", 0.3333, 0.6667, 0.5281], ["N", 0.3333, 0.1667, 0.5281], ["N", 0.5, 0.5, 0.5281], ["N", 0.6667, 0.8333, 0.5281], ["N", 0.5, 0.0, 0.5281], ["N", 0.6667, 0.3333, 0.5281], ["N", 0.8333, 0.6667, 0.5281], ["N", 0.8333, 0.1667, 0.5281], ["Ga", 0.0, 0.5, 0.4864], ["Ga", 0.1667, 0.8333, 0.4864], ["Ga", 0.0, 0.0, 0.4864], ["Ga", 0.1667, 0.3333, 0.4864], ["Ga", 0.3333, 0.6667, 0.4864], ["Ga", 0.3333, 0.1667, 0.4864], ["Ga", 0.5, 0.5, 0.4864], ["Ga", 0.6667, 0.8333, 0.4864], ["Ga", 0.5, 0.0, 0.4864], ["Ga", 0.6667, 0.3333, 0.4864], ["Ga", 0.8333, 0.6667, 0.4864], ["Ga", 0.8333, 0.1667, 0.4864], ["N", 0.1667, 0.6667, 0.4728], ["N", 0.3333, 1.0, 0.4728], ["N", 0.1667, 0.1667, 0.4728], ["N", 0.3333, 0.5, 0.4728], ["N", 0.5, 0.8333, 0.4728], ["N", 0.5, 0.3333, 0.4728], ["N", 0.6667, 0.6667, 0.4728], ["N", 0.8333, 1.0, 0.4728], ["N", 0.6667, 0.1667, 0.4728], ["N", 0.8333, 0.5, 0.4728], ["N", 0.0, 0.8333, 0.4728], ["N", 1.0, 0.3333, 0.4728], ["Ga", 0.1667, 0.6667, 0.4312], ["Ga", 0.3333, 1.0, 0.4312], ["Ga", 0.1667, 0.1667, 0.4312], ["Ga", 0.3333, 0.5, 0.4312], ["Ga", 0.5, 0.8333, 0.4312], ["Ga", 0.5, 0.3333, 0.4312], ["Ga", 0.6667, 0.6667, 0.4312], ["Ga", 0.8333, 1.0, 0.4312], ["Ga", 0.6667, 0.1667, 0.4312], ["Ga", 0.8333, 0.5, 0.4312], ["Ga", 0.0, 0.8333, 0.4312], ["Ga", 1.0, 0.3333, 0.4312], ["N", 0.0, 0.5, 0.4176], ["N", 0.1667, 0.8333, 0.4176], ["N", 0.0, 0.0, 0.4176], ["N", 0.1667, 0.3333, 0.4176], ["N", 0.3333, 0.6667, 0.4176], ["N", 0.3333, 0.1667, 0.4176], ["N", 0.5, 0.5, 0.4176], ["N", 0.6667, 0.8333, 0.4176], ["N", 0.5, 0.0, 0.4176], ["N", 0.6667, 0.3333, 0.4176], ["N", 0.8333, 0.6667, 0.4176], ["N", 0.8333, 0.1667, 0.4176], ["Ga", 0.0, 0.5, 0.3759], ["Ga", 0.1667, 0.8333, 0.3759], ["Ga", 0.0, 0.0, 0.3759], ["Ga", 0.1667, 0.3333, 0.3759], ["Ga", 0.3333, 0.6667, 0.3759], ["Ga", 0.3333, 0.1667, 0.3759], ["Ga", 0.5, 0.5, 0.3759], ["Ga", 0.6667, 0.8333, 0.3759], ["Ga", 0.5, 0.0, 0.3759], ["Ga", 0.6667, 0.3333, 0.3759], ["Ga", 0.8333, 0.6667, 0.3759], ["Ga", 0.8333, 0.1667, 0.3759], ["N", 0.1667, 0.6667, 0.3623], ["N", 0.3333, 1.0, 0.3623], ["N", 0.1667, 0.1667, 0.3623], ["N", 0.3333, 0.5, 0.3623], ["N", 0.5, 0.8333, 0.3623], ["N", 0.5, 0.3333, 0.3623], ["N", 0.6667, 0.6667, 0.3623], ["N", 0.8333, 1.0, 0.3623], ["N", 0.6667, 0.1667, 0.3623], ["N", 0.8333, 0.5, 0.3623], ["N", 0.0, 0.8333, 0.3623], ["N", 1.0, 0.3333, 0.3623], ["H", 0.3333, 1.0, 0.3406], ["H", 0.1667, 0.1667, 0.3406], ["H", 0.3333, 0.5, 0.3406], ["H", 0.5, 0.8333, 0.3406], ["H", 0.6667, 0.6667, 0.3406], ["H", 0.6667, 0.1667, 0.3406], ["H", 0.8333, 0.5, 0.3406], ["H", 0.0, 0.8333, 0.3406], ["H", 1.0, 0.3333, 0.3406], ["Ga", 0.0022, 0.5053, 0.0031], ["Ga", 0.1733, 0.8363, 0.0093], ["Ga", 0.0068, 0.0099, 0.9971], ["Ga", 0.1719, 0.3386, 0.0014], ["Ga", 0.3359, 0.6672, 0.0011], ["Ga", 0.3383, 0.1662, 0.9986], ["Ga", 0.5042, 0.5003, 0.9992], ["Ga", 0.6714, 0.8325, 0.0004], ["Ga", 0.5145, 0.0026, 0.0004], ["Ga", 0.6747, 0.3413, 0.9978], ["Ga", 0.8393, 0.6691, 0.0012], ["Ga", 0.8411, 0.1774, 0.0016], ["N", 0.1716, 0.669, 0.0157], ["N", 0.3445, 0.0015, 0.0137], ["N", 0.1727, 0.1701, 0.0129], ["N", 0.3403, 0.5031, 0.0139], ["N", 0.506, 0.834, 0.0144], ["N", 0.5033, 0.3335, 0.0126], ["N", 0.6709, 0.6674, 0.0141], ["N", 0.8377, 0.0041, 0.0119], ["N", 0.6718, 0.1734, 0.0136], ["N", 0.8358, 0.5039, 0.015], ["N", 0.0067, 0.8416, 0.013], ["N", 0.0061, 0.339, 0.0156], ["Ga", 0.1674, 0.6649, 0.0572], ["Ga", 0.3375, 0.0032, 0.0562], ["Ga", 0.1675, 0.1669, 0.0547], ["Ga", 0.3348, 0.5001, 0.0554], ["Ga", 0.5009, 0.8335, 0.0555], ["Ga", 0.501, 0.3338, 0.0544], ["Ga", 0.6661, 0.6661, 0.0554], ["Ga", 0.8339, 0.0004, 0.0547], ["Ga", 0.6675, 0.1685, 0.0552], ["Ga", 0.8324, 0.4996, 0.0558], ["Ga", 0.9984, 0.8345, 0.0559], ["Ga", 0.0009, 0.3336, 0.0563], ["N", 0.0, 0.5, 0.0689], ["N", 0.1667, 0.8333, 0.0689], ["N", 0.0, 0.0, 0.0689], ["N", 0.1667, 0.3333, 0.0689], ["N", 0.3333, 0.6667, 0.0689], ["N", 0.3333, 0.1667, 0.0689], ["N", 0.5, 0.5, 0.0689], ["N", 0.6667, 0.8333, 0.0689], ["N", 0.5, 0.0, 0.0689], ["N", 0.6667, 0.3333, 0.0689], ["N", 0.8333, 0.6667, 0.0689], ["N", 0.8333, 0.1667, 0.0689], ["Ga", 0.0, 0.5, 0.1105], ["Ga", 0.1667, 0.8333, 0.1105], ["Ga", 0.0, 0.0, 0.1105], ["Ga", 0.1667, 0.3333, 0.1105], ["Ga", 0.3333, 0.6667, 0.1105], ["Ga", 0.3333, 0.1667, 0.1105], ["Ga", 0.5, 0.5, 0.1105], ["Ga", 0.6667, 0.8333, 0.1105], ["Ga", 0.5, 0.0, 0.1105], ["Ga", 0.6667, 0.3333, 0.1105], ["Ga", 0.8333, 0.6667, 0.1105], ["Ga", 0.8333, 0.1667, 0.1105], ["N", 0.1667, 0.6667, 0.1241], ["N", 0.3333, 1.0, 0.1241], ["N", 0.1667, 0.1667, 0.1241], ["N", 0.3333, 0.5, 0.1241], ["N", 0.5, 0.8333, 0.1241], ["N", 0.5, 0.3333, 0.1241], ["N", 0.6667, 0.6667, 0.1241], ["N", 0.8333, 1.0, 0.1241], ["N", 0.6667, 0.1667, 0.1241], ["N", 0.8333, 0.5, 0.1241], ["N", 0.0, 0.8333, 0.1241], ["N", 1.0, 0.3333, 0.1241], ["Ga", 0.1667, 0.6667, 0.1658], ["Ga", 0.3333, 1.0, 0.1658], ["Ga", 0.1667, 0.1667, 0.1658], ["Ga", 0.3333, 0.5, 0.1658], ["Ga", 0.5, 0.8333, 0.1658], ["Ga", 0.5, 0.3333, 0.1658], ["Ga", 0.6667, 0.6667, 0.1658], ["Ga", 0.8333, 1.0, 0.1658], ["Ga", 0.6667, 0.1667, 0.1658], ["Ga", 0.8333, 0.5, 0.1658], ["Ga", 0.0, 0.8333, 0.1658], ["Ga", 1.0, 0.3333, 0.1658], ["N", 0.0, 0.5, 0.1794], ["N", 0.1667, 0.8333, 0.1794], ["N", 0.0, 0.0, 0.1794], ["N", 0.1667, 0.3333, 0.1794], ["N", 0.3333, 0.6667, 0.1794], ["N", 0.3333, 0.1667, 0.1794], ["N", 0.5, 0.5, 0.1794], ["N", 0.6667, 0.8333, 0.1794], ["N", 0.5, 0.0, 0.1794], ["N", 0.6667, 0.3333, 0.1794], ["N", 0.8333, 0.6667, 0.1794], ["N", 0.8333, 0.1667, 0.1794], ["Ga", 0.0, 0.5, 0.221], ["Ga", 0.1667, 0.8333, 0.221], ["Ga", 0.0, 0.0, 0.221], ["Ga", 0.1667, 0.3333, 0.221], ["Ga", 0.3333, 0.6667, 0.221], ["Ga", 0.3333, 0.1667, 0.221], ["Ga", 0.5, 0.5, 0.221], ["Ga", 0.6667, 0.8333, 0.221], ["Ga", 0.5, 0.0, 0.221], ["Ga", 0.6667, 0.3333, 0.221], ["Ga", 0.8333, 0.6667, 0.221], ["Ga", 0.8333, 0.1667, 0.221], ["N", 0.1667, 0.6667, 0.2347], ["N", 0.3333, 1.0, 0.2347], ["N", 0.1667, 0.1667, 0.2347], ["N", 0.3333, 0.5, 0.2347], ["N", 0.5, 0.8333, 0.2347], ["N", 0.5, 0.3333, 0.2347], ["N", 0.6667, 0.6667, 0.2347], ["N", 0.8333, 1.0, 0.2347], ["N", 0.6667, 0.1667, 0.2347], ["N", 0.8333, 0.5, 0.2347], ["N", 0.0, 0.8333, 0.2347], ["N", 1.0, 0.3333, 0.2347], ["H", 0.3333, 1.0, 0.2564], ["H", 0.1667, 0.1667, 0.2564], ["H", 0.3333, 0.5, 0.2564], ["H", 0.5, 0.8333, 0.2564], ["H", 0.6667, 0.6667, 0.2564], ["H", 0.6667, 0.1667, 0.2564], ["H", 0.8333, 0.5, 0.2564], ["H", 0.0, 0.8333, 0.2564], ["H", 1.0, 0.3333, 0.2564], ["Pr", 0.5438, 0.1731, 0.7237], ["Al", 0.9973, 0.0871, 0.925], ["O", 0.2792, 0.9401, 0.7271], ["O", 0.8456, 0.8158, 0.7445], ["O", 0.5287, 0.515, 0.6367], ["O", 0.2014, 0.8368, 0.8428], ["Pr", 0.1718, 0.6121, 0.8106], ["O", 0.6463, 0.7927, 0.9601], ["O", 0.6276, 0.3283, 0.8312], ["O", 0.0101, 0.5195, 0.9646], ["O", 0.7501, 0.1941, 0.6927], ["O", 0.1528, 0.2339, 0.9137], ["Pr", 0.9965, 0.8222, 0.8616], ["Al", 0.6791, 0.6559, 0.9477], ["Pr", 0.8885, 0.5503, 0.9254], ["O", 0.7772, 0.141, 0.8221], ["O", 0.2519, 0.4708, 0.8752], ["O", 0.3184, 0.0494, 0.8972], ["Al", 0.999, 0.1484, 0.6503], ["Al", 0.7736, 0.9152, 0.759], ["O", 0.4742, 0.7751, 0.9129], ["Al", 0.9477, 0.4855, 0.74], ["O", 0.3224, 0.1266, 0.8245], ["Pr", 0.3216, 0.4684, 0.9249], ["O", 0.4507, 0.5504, 0.7352], ["O", 0.8317, 0.6905, 0.6371], ["Al", 0.0185, 0.3783, 0.9499], ["Pr", 0.0517, 0.0259, 0.7193], ["Al", 0.4661, 0.119, 0.6454], ["O", 0.0136, 0.5256, 0.6385], ["Pr", 0.673, 0.9571, 0.6727], ["O", 0.4099, 0.4191, 0.8388], ["Al", 0.3402, 0.9097, 0.6944], ["O", 0.9994, 0.9925, 0.6358], ["O", 0.5988, 0.8051, 0.7704], ["O", 0.833, 0.9533, 0.8518], ["O", 0.1355, 0.1501, 0.7666], ["O", 0.2392, 0.8488, 0.7874], ["O", 0.5232, 0.1969, 0.7712], ["Pr", 0.8864, 0.6968, 0.7859], ["O", 0.5734, 0.6816, 0.8585], ["O", 0.5871, 0.3721, 0.6955], ["O", 0.8558, 0.966, 0.7921], ["O", 0.8327, 0.659, 0.8339], ["Al", 0.9947, 0.8388, 0.649], ["O", 0.1312, 0.8141, 0.6342], ["O", 0.0393, 0.4311, 0.9142], ["O", 0.3947, 0.0795, 0.6797], ["O", 0.5186, 0.5072, 0.9592], ["O", 0.7858, 0.3068, 0.7426], ["Al", 0.231, 0.9526, 0.8142], ["Al", 0.3939, 0.5634, 0.8506], ["O", 0.8239, 0.0531, 0.9232], ["Al", 0.4999, 0.8132, 0.9489], ["O", 0.9599, 0.5081, 0.7788], ["O", 0.9409, 0.2417, 0.8697], ["Al", 0.0675, 0.4168, 0.8769], ["Pr", 0.4441, 0.3246, 0.7969], ["Pr", 0.2179, 0.3767, 0.7446], ["O", 0.046, 0.5162, 0.8506], ["O", 0.9542, 0.1043, 0.6859], ["Pr", 0.7047, 0.2108, 0.8669], ["Pr", 0.6656, 0.5844, 0.7222], ["O", 0.2455, 0.246, 0.7093], ["Al", 0.7214, 0.112, 0.9401], ["O", 0.6183, 0.2834, 0.6358], ["Pr", 0.6291, 0.873, 0.8227], ["O", 0.8534, 0.1583, 0.6367], ["Al", 0.2388, 0.8069, 0.7519], ["Al", 0.4365, 0.659, 0.7615], ["O", 0.37, 0.6993, 0.837], ["Al", 0.0417, 0.7116, 0.7034], ["Pr", 0.8054, 0.3862, 0.6661], ["O", 0.6296, 0.1352, 0.9133], ["O", 0.3361, 0.1245, 0.9612], ["Pr", 0.6386, 0.5044, 0.8629], ["O", 0.3153, 0.6831, 0.6355], ["O", 0.8612, 0.2276, 0.9627], ["O", 0.3421, 0.6893, 0.9628], ["O", 0.6637, 0.8194, 0.6331], ["O", 0.5084, 0.9946, 0.6354], ["O", 0.3375, 0.1551, 0.6327], ["Al", 0.6657, 0.6771, 0.6489], ["O", 0.568, 0.9633, 0.8618], ["O", 0.437, 0.375, 0.8971], ["Pr", 0.3739, 0.3203, 0.6685], ["O", 0.7162, 0.6595, 0.9114], ["O", 0.0589, 0.9235, 0.8103], ["O", 0.8358, 0.6792, 0.9625], ["O", 0.8325, 0.0647, 0.7377], ["O", 0.0771, 0.1807, 0.8261], ["O", 0.7256, 0.403, 0.8937], ["Pr", 0.7439, 0.3011, 0.7925], ["Pr", 0.7058, 0.8577, 0.8933], ["O", 0.3063, 0.6965, 0.7525], ["O", 0.3336, 0.52, 0.7866], ["O", 0.159, 0.2912, 0.6386], ["O", 0.8952, 0.5407, 0.7056], ["O", 0.0077, 0.8328, 0.6863], ["O", 0.6918, 0.3571, 0.9595], ["O", 0.0247, 0.384, 0.7255], ["O", 0.5018, 0.9305, 0.7023], ["O", 0.0201, 0.0209, 0.9584], ["O", 0.0605, 0.6958, 0.7404], ["Al", 0.1702, 0.6822, 0.6477], ["O", 0.08, 0.7465, 0.9027], ["Pr", 0.2526, 0.2167, 0.8684], ["Pr", 0.5108, 0.2538, 0.9272], ["Al", 0.0397, 0.064, 0.7974], ["O", 0.6824, 0.5099, 0.7724], ["O", 0.9975, 0.9593, 0.9016], ["Pr", 0.1583, 0.9383, 0.9326], ["Pr", 0.3468, 0.8445, 0.8789], ["Al", 0.9143, 0.1318, 0.8406], ["O", 0.672, 0.7211, 0.6843], ["Al", 0.8618, 0.2202, 0.7218], ["O", 0.5722, 0.9898, 0.9622], ["O", 0.1942, 0.7402, 0.684], ["O", 0.16, 0.3671, 0.9633]]}, "structure_after_r2scan": {"lattice_angstrom": [[9.567, 5.524, 0.0], [-9.567, 5.524, 0.0], [0.0, 0.0, 47.001]], "sites_fractional": [["Ga", 0.0005, 0.5002, 0.5991], ["Ga", 0.1657, 0.8326, 0.5951], ["Ga", 0.9988, 0.9981, 0.5948], ["Ga", 0.1674, 0.3306, 0.5996], ["Ga", 0.3324, 0.6659, 0.5983], ["Ga", 0.33, 0.1642, 0.5948], ["Ga", 0.5025, 0.501, 0.5979], ["Ga", 0.6662, 0.8334, 0.595], ["Ga", 0.5018, 0.9921, 0.5965], ["Ga", 0.6571, 0.3234, 0.5973], ["Ga", 0.8319, 0.6655, 0.5967], ["Ga", 0.8338, 0.1645, 0.5976], ["N", 0.1633, 0.6641, 0.5831], ["N", 0.3345, 0.997, 0.5829], ["N", 0.1646, 0.1656, 0.5826], ["N", 0.3329, 0.4975, 0.5851], ["N", 0.4975, 0.8276, 0.5823], ["N", 0.4984, 0.3337, 0.5829], ["N", 0.6673, 0.6648, 0.5827], ["N", 0.8337, 0.9997, 0.5823], ["N", 0.6677, 0.1636, 0.5832], ["N", 0.8291, 0.4948, 0.5856], ["N", 0.9976, 0.8307, 0.5825], ["N", 0.0023, 0.3351, 0.5849], ["Ga", 0.1663, 0.6657, 0.5419], ["Ga", 0.3339, 0.9995, 0.5415], ["Ga", 0.1665, 0.1674, 0.5415], ["Ga", 0.333, 0.4995, 0.5429], ["Ga", 0.499, 0.8324, 0.5414], ["Ga", 0.5003, 0.3343, 0.5417], ["Ga", 0.6665, 0.6661, 0.5416], ["Ga", 0.8333, 0.0004, 0.5413], ["Ga", 0.6672, 0.1662, 0.5419], ["Ga", 0.8331, 0.499, 0.5427], ["Ga", 0.9995, 0.833, 0.5412], ["Ga", 0.0009, 0.334, 0.5428], ["N", 0.0, 0.5, 0.5281], ["N", 0.1667, 0.8333, 0.5281], ["N", 0.0, 0.0, 0.5281], ["N", 0.1667, 0.3333, 0.5281], ["N", 0.3333, 0.6667, 0.5281], ["N", 0.3333, 0.1667, 0.5281], ["N", 0.5, 0.5, 0.5281], ["N", 0.6667, 0.8333, 0.5281], ["N", 0.5, 0.0, 0.5281], ["N", 0.6667, 0.3333, 0.5281], ["N", 0.8333, 0.6667, 0.5281], ["N", 0.8333, 0.1667, 0.5281], ["Ga", 0.0, 0.5, 0.4864], ["Ga", 0.1667, 0.8333, 0.4864], ["Ga", 0.0, 0.0, 0.4864], ["Ga", 0.1667, 0.3333, 0.4864], ["Ga", 0.3333, 0.6667, 0.4864], ["Ga", 0.3333, 0.1667, 0.4864], ["Ga", 0.5, 0.5, 0.4864], ["Ga", 0.6667, 0.8333, 0.4864], ["Ga", 0.5, 0.0, 0.4864], ["Ga", 0.6667, 0.3333, 0.4864], ["Ga", 0.8333, 0.6667, 0.4864], ["Ga", 0.8333, 0.1667, 0.4864], ["N", 0.1667, 0.6667, 0.4728], ["N", 0.3333, 1.0, 0.4728], ["N", 0.1667, 0.1667, 0.4728], ["N", 0.3333, 0.5, 0.4728], ["N", 0.5, 0.8333, 0.4728], ["N", 0.5, 0.3333, 0.4728], ["N", 0.6667, 0.6667, 0.4728], ["N", 0.8333, 1.0, 0.4728], ["N", 0.6667, 0.1667, 0.4728], ["N", 0.8333, 0.5, 0.4728], ["N", 0.0, 0.8333, 0.4728], ["N", 1.0, 0.3333, 0.4728], ["Ga", 0.1667, 0.6667, 0.4312], ["Ga", 0.3333, 1.0, 0.4312], ["Ga", 0.1667, 0.1667, 0.4312], ["Ga", 0.3333, 0.5, 0.4312], ["Ga", 0.5, 0.8333, 0.4312], ["Ga", 0.5, 0.3333, 0.4312], ["Ga", 0.6667, 0.6667, 0.4312], ["Ga", 0.8333, 1.0, 0.4312], ["Ga", 0.6667, 0.1667, 0.4312], ["Ga", 0.8333, 0.5, 0.4312], ["Ga", 0.0, 0.8333, 0.4312], ["Ga", 1.0, 0.3333, 0.4312], ["N", 0.0, 0.5, 0.4176], ["N", 0.1667, 0.8333, 0.4176], ["N", 0.0, 0.0, 0.4176], ["N", 0.1667, 0.3333, 0.4176], ["N", 0.3333, 0.6667, 0.4176], ["N", 0.3333, 0.1667, 0.4176], ["N", 0.5, 0.5, 0.4176], ["N", 0.6667, 0.8333, 0.4176], ["N", 0.5, 0.0, 0.4176], ["N", 0.6667, 0.3333, 0.4176], ["N", 0.8333, 0.6667, 0.4176], ["N", 0.8333, 0.1667, 0.4176], ["Ga", 0.0, 0.5, 0.3759], ["Ga", 0.1667, 0.8333, 0.3759], ["Ga", 0.0, 0.0, 0.3759], ["Ga", 0.1667, 0.3333, 0.3759], ["Ga", 0.3333, 0.6667, 0.3759], ["Ga", 0.3333, 0.1667, 0.3759], ["Ga", 0.5, 0.5, 0.3759], ["Ga", 0.6667, 0.8333, 0.3759], ["Ga", 0.5, 0.0, 0.3759], ["Ga", 0.6667, 0.3333, 0.3759], ["Ga", 0.8333, 0.6667, 0.3759], ["Ga", 0.8333, 0.1667, 0.3759], ["N", 0.1667, 0.6667, 0.3623], ["N", 0.3333, 1.0, 0.3623], ["N", 0.1667, 0.1667, 0.3623], ["N", 0.3333, 0.5, 0.3623], ["N", 0.5, 0.8333, 0.3623], ["N", 0.5, 0.3333, 0.3623], ["N", 0.6667, 0.6667, 0.3623], ["N", 0.8333, 1.0, 0.3623], ["N", 0.6667, 0.1667, 0.3623], ["N", 0.8333, 0.5, 0.3623], ["N", 0.0, 0.8333, 0.3623], ["N", 1.0, 0.3333, 0.3623], ["H", 0.3333, 1.0, 0.3406], ["H", 0.1667, 0.1667, 0.3406], ["H", 0.3333, 0.5, 0.3406], ["H", 0.5, 0.8333, 0.3406], ["H", 0.6667, 0.6667, 0.3406], ["H", 0.6667, 0.1667, 0.3406], ["H", 0.8333, 0.5, 0.3406], ["H", 0.0, 0.8333, 0.3406], ["H", 1.0, 0.3333, 0.3406], ["Ga", 0.9979, 0.5058, 0.0024], ["Ga", 0.1703, 0.8366, 0.0076], ["Ga", 0.9993, 0.0131, 0.9964], ["Ga", 0.1684, 0.3405, 0.0005], ["Ga", 0.3337, 0.6658, 0.0008], ["Ga", 0.334, 0.1678, 0.9983], ["Ga", 0.5022, 0.5004, 0.998], ["Ga", 0.6676, 0.8332, 0.9996], ["Ga", 0.5101, 0.0025, 0.0007], ["Ga", 0.6702, 0.3322, 0.997], ["Ga", 0.8346, 0.6672, 0.9998], ["Ga", 0.8386, 0.1764, 0.0008], ["N", 0.1689, 0.6694, 0.0151], ["N", 0.3405, 0.0026, 0.0134], ["N", 0.1679, 0.1708, 0.0127], ["N", 0.3389, 0.5023, 0.0138], ["N", 0.5025, 0.8333, 0.0143], ["N", 0.5026, 0.3339, 0.012], ["N", 0.6682, 0.6681, 0.0134], ["N", 0.832, 0.0032, 0.0125], ["N", 0.6699, 0.1702, 0.0143], ["N", 0.8292, 0.5008, 0.0142], ["N", 0.0029, 0.8418, 0.0117], ["N", 0.0029, 0.34, 0.0153], ["Ga", 0.1672, 0.6652, 0.0565], ["Ga", 0.3368, 0.0028, 0.0557], ["Ga", 0.1668, 0.1673, 0.0543], ["Ga", 0.3347, 0.4998, 0.055], ["Ga", 0.5009, 0.8334, 0.0553], ["Ga", 0.5012, 0.3342, 0.0539], ["Ga", 0.6657, 0.6662, 0.0547], ["Ga", 0.8328, 0.0003, 0.0545], ["Ga", 0.6677, 0.1682, 0.0552], ["Ga", 0.8313, 0.4991, 0.0552], ["Ga", 0.9979, 0.8347, 0.0551], ["Ga", 0.0004, 0.3336, 0.0559], ["N", 0.0, 0.5, 0.0689], ["N", 0.1667, 0.8333, 0.0689], ["N", 0.0, 0.0, 0.0689], ["N", 0.1667, 0.3333, 0.0689], ["N", 0.3333, 0.6667, 0.0689], ["N", 0.3333, 0.1667, 0.0689], ["N", 0.5, 0.5, 0.0689], ["N", 0.6667, 0.8333, 0.0689], ["N", 0.5, 0.0, 0.0689], ["N", 0.6667, 0.3333, 0.0689], ["N", 0.8333, 0.6667, 0.0689], ["N", 0.8333, 0.1667, 0.0689], ["Ga", 0.0, 0.5, 0.1105], ["Ga", 0.1667, 0.8333, 0.1105], ["Ga", 0.0, 0.0, 0.1105], ["Ga", 0.1667, 0.3333, 0.1105], ["Ga", 0.3333, 0.6667, 0.1105], ["Ga", 0.3333, 0.1667, 0.1105], ["Ga", 0.5, 0.5, 0.1105], ["Ga", 0.6667, 0.8333, 0.1105], ["Ga", 0.5, 0.0, 0.1105], ["Ga", 0.6667, 0.3333, 0.1105], ["Ga", 0.8333, 0.6667, 0.1105], ["Ga", 0.8333, 0.1667, 0.1105], ["N", 0.1667, 0.6667, 0.1241], ["N", 0.3333, 1.0, 0.1241], ["N", 0.1667, 0.1667, 0.1241], ["N", 0.3333, 0.5, 0.1241], ["N", 0.5, 0.8333, 0.1241], ["N", 0.5, 0.3333, 0.1241], ["N", 0.6667, 0.6667, 0.1241], ["N", 0.8333, 1.0, 0.1241], ["N", 0.6667, 0.1667, 0.1241], ["N", 0.8333, 0.5, 0.1241], ["N", 0.0, 0.8333, 0.1241], ["N", 1.0, 0.3333, 0.1241], ["Ga", 0.1667, 0.6667, 0.1658], ["Ga", 0.3333, 1.0, 0.1658], ["Ga", 0.1667, 0.1667, 0.1658], ["Ga", 0.3333, 0.5, 0.1658], ["Ga", 0.5, 0.8333, 0.1658], ["Ga", 0.5, 0.3333, 0.1658], ["Ga", 0.6667, 0.6667, 0.1658], ["Ga", 0.8333, 1.0, 0.1658], ["Ga", 0.6667, 0.1667, 0.1658], ["Ga", 0.8333, 0.5, 0.1658], ["Ga", 0.0, 0.8333, 0.1658], ["Ga", 1.0, 0.3333, 0.1658], ["N", 0.0, 0.5, 0.1794], ["N", 0.1667, 0.8333, 0.1794], ["N", 0.0, 0.0, 0.1794], ["N", 0.1667, 0.3333, 0.1794], ["N", 0.3333, 0.6667, 0.1794], ["N", 0.3333, 0.1667, 0.1794], ["N", 0.5, 0.5, 0.1794], ["N", 0.6667, 0.8333, 0.1794], ["N", 0.5, 0.0, 0.1794], ["N", 0.6667, 0.3333, 0.1794], ["N", 0.8333, 0.6667, 0.1794], ["N", 0.8333, 0.1667, 0.1794], ["Ga", 0.0, 0.5, 0.221], ["Ga", 0.1667, 0.8333, 0.221], ["Ga", 0.0, 0.0, 0.221], ["Ga", 0.1667, 0.3333, 0.221], ["Ga", 0.3333, 0.6667, 0.221], ["Ga", 0.3333, 0.1667, 0.221], ["Ga", 0.5, 0.5, 0.221], ["Ga", 0.6667, 0.8333, 0.221], ["Ga", 0.5, 0.0, 0.221], ["Ga", 0.6667, 0.3333, 0.221], ["Ga", 0.8333, 0.6667, 0.221], ["Ga", 0.8333, 0.1667, 0.221], ["N", 0.1667, 0.6667, 0.2347], ["N", 0.3333, 1.0, 0.2347], ["N", 0.1667, 0.1667, 0.2347], ["N", 0.3333, 0.5, 0.2347], ["N", 0.5, 0.8333, 0.2347], ["N", 0.5, 0.3333, 0.2347], ["N", 0.6667, 0.6667, 0.2347], ["N", 0.8333, 1.0, 0.2347], ["N", 0.6667, 0.1667, 0.2347], ["N", 0.8333, 0.5, 0.2347], ["N", 0.0, 0.8333, 0.2347], ["N", 1.0, 0.3333, 0.2347], ["H", 0.3333, 1.0, 0.2564], ["H", 0.1667, 0.1667, 0.2564], ["H", 0.3333, 0.5, 0.2564], ["H", 0.5, 0.8333, 0.2564], ["H", 0.6667, 0.6667, 0.2564], ["H", 0.6667, 0.1667, 0.2564], ["H", 0.8333, 0.5, 0.2564], ["H", 0.0, 0.8333, 0.2564], ["H", 1.0, 0.3333, 0.2564], ["Pr", 0.5402, 0.1736, 0.7248], ["Al", 0.959, 0.1054, 0.9242], ["O", 0.2936, 0.9396, 0.729], ["O", 0.8401, 0.8196, 0.7453], ["O", 0.5317, 0.5208, 0.6374], ["O", 0.2026, 0.8596, 0.8446], ["Pr", 0.1523, 0.6474, 0.8165], ["O", 0.6422, 0.7973, 0.9591], ["O", 0.6287, 0.3426, 0.8346], ["O", 0.9955, 0.5231, 0.9641], ["O", 0.7538, 0.2058, 0.6937], ["O", 0.1308, 0.2357, 0.9139], ["Pr", 0.9886, 0.8567, 0.8606], ["Al", 0.6737, 0.6605, 0.9458], ["Pr", 0.9069, 0.5793, 0.9221], ["O", 0.7693, 0.1569, 0.8217], ["O", 0.2436, 0.4887, 0.873], ["O", 0.3056, 0.0923, 0.8944], ["Al", 0.001, 0.1471, 0.6498], ["Al", 0.765, 0.919, 0.7589], ["O", 0.4606, 0.7882, 0.9126], ["Al", 0.9441, 0.4957, 0.7427], ["O", 0.3095, 0.1449, 0.8256], ["Pr", 0.3077, 0.4865, 0.9236], ["O", 0.4448, 0.5725, 0.729], ["O", 0.8337, 0.6942, 0.6373], ["Al", 0.0107, 0.3848, 0.9501], ["Pr", 0.0387, 0.0263, 0.7196], ["Al", 0.4683, 0.1186, 0.6465], ["O", 0.0063, 0.5253, 0.6394], ["Pr", 0.686, 0.9668, 0.6736], ["O", 0.4135, 0.438, 0.8395], ["Al", 0.3463, 0.9086, 0.6957], ["O", 0.0041, 0.9932, 0.6351], ["O", 0.5913, 0.8061, 0.7702], ["O", 0.823, 0.9677, 0.8511], ["O", 0.119, 0.1539, 0.7649], ["O", 0.2287, 0.8629, 0.7886], ["O", 0.5164, 0.2051, 0.7719], ["Pr", 0.8787, 0.7076, 0.7868], ["O", 0.5653, 0.7012, 0.8579], ["O", 0.5857, 0.3787, 0.6961], ["O", 0.8454, 0.9748, 0.792], ["O", 0.8294, 0.6788, 0.8358], ["Al", 0.9975, 0.8417, 0.6499], ["O", 0.1305, 0.8127, 0.6347], ["O", 0.0409, 0.4461, 0.9147], ["O", 0.3965, 0.0785, 0.6806], ["O", 0.5164, 0.5074, 0.9579], ["O", 0.78, 0.3154, 0.7445], ["Al", 0.2273, 0.9725, 0.8152], ["Al", 0.3904, 0.5797, 0.8485], ["O", 0.7903, 0.085, 0.9195], ["Al", 0.4967, 0.8216, 0.9484], ["O", 0.949, 0.5242, 0.7815], ["O", 0.9366, 0.2606, 0.8686], ["Al", 0.0606, 0.4341, 0.8769], ["Pr", 0.445, 0.3452, 0.797], ["Pr", 0.2172, 0.3805, 0.7415], ["O", 0.0262, 0.5416, 0.8562], ["O", 0.9455, 0.0928, 0.6841], ["Pr", 0.6999, 0.2249, 0.8683], ["Pr", 0.6578, 0.5919, 0.723], ["O", 0.2377, 0.2429, 0.7073], ["Al", 0.6905, 0.1449, 0.9411], ["O", 0.62, 0.2838, 0.6363], ["Pr", 0.6188, 0.8857, 0.8216], ["O", 0.855, 0.1541, 0.636], ["Al", 0.2393, 0.8073, 0.7547], ["Al", 0.4327, 0.654, 0.7614], ["O", 0.368, 0.6899, 0.8256], ["Al", 0.044, 0.7178, 0.7051], ["Pr", 0.7978, 0.3982, 0.6688], ["O", 0.5724, 0.1227, 0.9123], ["O", 0.3234, 0.1356, 0.9606], ["Pr", 0.6353, 0.5224, 0.8643], ["O", 0.3075, 0.6746, 0.6358], ["O", 0.8602, 0.228, 0.9625], ["O", 0.3448, 0.6857, 0.9626], ["O", 0.6641, 0.8239, 0.6333], ["O", 0.5089, 0.9946, 0.6355], ["O", 0.3407, 0.1557, 0.6333], ["Al", 0.6696, 0.6846, 0.6494], ["O", 0.5545, 0.9789, 0.86], ["O", 0.4292, 0.405, 0.8975], ["Pr", 0.3753, 0.3212, 0.6684], ["O", 0.7132, 0.6744, 0.9097], ["O", 0.0518, 0.9368, 0.8107], ["O", 0.8237, 0.669, 0.961], ["O", 0.8248, 0.0662, 0.7364], ["O", 0.0661, 0.1908, 0.8256], ["O", 0.7175, 0.4133, 0.8968], ["Pr", 0.7336, 0.314, 0.7941], ["Pr", 0.6932, 0.8717, 0.8926], ["O", 0.2922, 0.6851, 0.7597], ["O", 0.361, 0.4905, 0.7802], ["O", 0.1613, 0.2916, 0.6385], ["O", 0.8921, 0.5505, 0.7078], ["O", 0.0151, 0.8403, 0.6871], ["O", 0.6748, 0.3071, 0.9585], ["O", 0.0192, 0.3921, 0.7284], ["O", 0.5098, 0.9343, 0.7028], ["O", 0.9871, 0.0365, 0.9583], ["O", 0.0633, 0.7028, 0.7418], ["Al", 0.1666, 0.6798, 0.6489], ["O", 0.0829, 0.7878, 0.9046], ["Pr", 0.248, 0.2452, 0.8661], ["Pr", 0.496, 0.2772, 0.9259], ["Al", 0.0302, 0.0752, 0.7967], ["O", 0.6736, 0.5211, 0.7729], ["O", 0.9509, 0.9693, 0.9019], ["Pr", 0.1389, 0.9894, 0.9295], ["Pr", 0.3553, 0.9046, 0.8844], ["Al", 0.9041, 0.1454, 0.8401], ["O", 0.688, 0.7374, 0.6844], ["Al", 0.8555, 0.23, 0.7245], ["O", 0.5594, 0.994, 0.9626], ["O", 0.1944, 0.7402, 0.6852], ["O", 0.1568, 0.3817, 0.9634]]}, "definitions": "The barrier for holes is the channel's valence edge less the insulator's, and that for electrons is the insulator's conduction edge less the channel's. By our own rule, the glass's valence edge passes over one filled level for every 20 anions, which in oxides usually puts it 0.2 to 0.7 eV under the highest, and with nitrogen can put it further. Its conduction edge passes over up to as many empty levels that are spread over fewer than ten atoms.", "run_times": ["r²SCAN and HSE06 on the channel's crystal in our DFT code (4 atoms): 11 s on 16 vCPUs (Intel Xeon).", "melt, quench and vibrations of the glass with PET-MAD, 6 runs (105 atoms): 2,364 to 2,852 s each on 4 vCPUs (AMD EPYC).", "r²SCAN relaxation of the glass in our DFT code, 6 runs (105 atoms): 169 to 544 s each on 16 vCPUs (AMD EPYC, Intel Xeon).", "levels of the glass in our DFT code, once with HSE06 and twice with dielectric-dependent PBE0, 6 runs (105 atoms): 219 to 388 s each on 16 vCPUs (AMD EPYC, Intel Xeon).", "melt and quench of the insulator on the channel with PET-MAD, 10 runs (287 atoms): 697 to 2,554 s each on 16 vCPUs (AMD EPYC, Intel Xeon).", "r²SCAN relaxation of the stack in our DFT code, 10 runs (377 atoms): 409 to 869 s each on 16 vCPUs (AMD EPYC)."]}